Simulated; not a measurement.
{"series": "Guests put into the same voids of amorphous Ta₄N₅, in which only the guest changes", "guest": "Cu", "host": "amorphous Ta₄N₅", "what": "One extra Cu atom, put in turn into each cell's roomiest void and the roomiest that lies 4.5 Å or more from that, and the lowest way that was found out of the place in which it comes to rest. That can be the site of a host atom, which it has pushed away. These are single hops, often uphill or with neighbours moving too, and not a path across the film.", "method": "Plane-wave PAW DFT in our DFT code, in neutral cells at the host's own lattice, with a Gaussian smearing of 0.1 eV and no vibrational terms. r²SCAN relaxed the atoms to about 0.025 eV/Å, and ran climbing-image elastic bands to 0.06, at the one k-point (¼, ¼, ¼) and without the program's default test that a top has only one unstable direction. Its energies are single points with a search for lower electronic states, on a shifted 2×2×2 mesh, with a smooth cutoff centred on 510 eV, and are extrapolated to no smearing. PBEsol and RPBE have the same structures, scaled to the host's volume in that functional, with no relaxation or search of their own, so a very low barrier can come out negative. They start from r²SCAN's state, or for a foreign guest from V to Ni afresh, with a moment on it.", "search": "The learned potential PET-MAD-S 1.6 let the guest fall, up to six times, to any lower state that it found within 2 Å or behind a barrier under 0.3 eV. It then pulled it in up to 16 directions until it rested in a well 2 Å or more away, and relaxed up to six of those paths. r²SCAN ran up to four of the lowest. From r²SCAN's start, the learned potential PET-MAD then made bands to up to 32 points around the guest, and r²SCAN ran up to three of the lowest. Where r²SCAN met a lower start, both searches proposed again from there, for up to six rounds in all. r²SCAN's lowest band from the last start that moves the guest 1.8 Å or more is given, with any that ends in a well preferred. In 1 of the voids a like guest's result pointed to a much lower path or site, so its path, or its whole structure with this guest in its place, was tried too, with more rounds from any lower start. ", "definitions": "The solution energy is the cell's with the guest, less the host's and that of an atom of the guest's element. Where the host relaxed to a lower state once the guest was taken out, that state is the reference (host_settled_by_eV). The barrier is the path's top over its start, and the top over the element is the sum of those two. Any settling of the glass along the path counts in its top and end. Where the guest's resting place includes the chief moves of a still lower state, which the same cell reached once a guest was taken out in another run, that one is the reference (host_settled_in_another_run_by_eV). An element's reference is its crystal, relaxed in each functional: face-centred cubic Cu. A rate is (kT/h) exp(−barrier/kT), with that prefactor assumed, for a guest that is already at the start. It ignores the hop back, and so is no rate of diffusion. Neighbours lie within 0.45 Å of the sum of the two covalent radii. Charges and volumes are Bader's, and are null where the program warned of unstable basins at or beside the guest, and for Be, whose charges proved erratic. Moments are Hirshfeld's, and in a host that is otherwise no magnet a small one on the cell alone may be an artefact. atoms_near lists those within 3.6 Å of the guest, by their x, y and z from it in Å. band is at the one k-point, and gives each image's distance of the guest from its start in Å, and its energy in eV. Of the other bands, an unfinished one was usually stopped as too high, so its top is no saddle, and one to no well ends under 0.05 eV below its top. band's_warnings are the program's own codes. estimated_change_at_a_relaxed_volume_eV comes from the pressures and the bulk modulus, and isn't included in any value.", "lab_check": "This missed its check. It rests on three loose measurements of Cu's activation energy, with a mark of 25% on average. The last probably includes the energy of solution, and our mean top over the element is 58% under it. We found no value that we could use for amorphous Ta–N, Ta–Si–N, Ti–Si–N, W–N or a carbide. In 32 scored cases in metallic glasses the same barrier was on average 53% off, and too low in all. So these single hops' barriers and rates shouldn't be taken for those of long-range diffusion. No solution energy was checked.", "known_errors": "Sites differ, so in nitrides and carbides a case's mean solution energy has a standard error of about 0.24 eV (34% of its typical size), and its mean barrier one of 0.23 eV (18%). In other hosts those are 0.16 eV (26%) and 0.18 eV (16%). A missed path leaves a barrier too high, and a missed site leaves a solution energy too high and usually its barrier too low. A settling of the glass that no run exposed counts as binding, and leaves a solution energy too low. The later rounds of the search lowered the first round's top by over 0.1 eV in 161 of 791 voids. In 5% of hops the motion across the top is chiefly the host's, so the barrier of the guest's own step may differ. In 15 cases, a search twice as hard from another seed moved 90 solution energies by a mean of 0.24 eV (31% of their mean size): 22 down and 14 up by over 0.1 eV, and at worst by 2.0. It moved 88 barriers by a mean of 0.29 eV (22% of their mean size): 22 down and 24 up by over 0.1 eV, and at worst by 2.5. It moved those 15 cases' mean barriers by a mean of 0.16 eV (12% of their mean size). Going from the one k-point to the mesh moved 1309 barriers of voids and vacancies by a mean of 0.05 eV (5% of their mean size), and a 3×3×3 mesh then moved 16 voids' barriers by a mean of 0.02 eV (1% of their mean size). VASP's r²SCAN, on the same structures, differed from 23 barriers by a mean of 0.005 eV (0.5% of their mean size). The test of a top's order left 13 voids' barriers unchanged, 12 of them in metallic glasses. Three more, in trial cells of nitrides, gave no comparison, as the repeat found a lower start. No larger cell was tried.", "the_host": {"cells": "3 periodic cells with no surface, chosen from four or five for a low energy and no strong Bragg peak, though so small a cell can be partly ordered or demixed. Learned potentials quenched them from the melt (NEP89, under 1 GPa, at about 600 K/ps), with springs to keep hot anions from pairing. The learned PET-MAD-S 1.6 annealed each briefly and kept whichever of 330 or more local disturbances, swaps of unlike atoms among them, lowered it, and r²SCAN relaxed it to about zero stress. Such a glass can still settle further, and a deposited film can be more porous, less pure or crystalline.", "atoms_in_a_cell": {"N": 65, "Ta": 52}, "in_r²SCAN_without_spin": {"density_g_cm3": 12.26, "one_cell's_rough_bulk_modulus_GPa": 240, "states_at_the_Fermi_level_per_eV_and_atom": 0.22, "mean_Bader_charges_e": {"N": -1.66, "Ta": 2.08}}}, "over_the_voids": {"solution_energy_eV": {"count": 6, "r²SCAN's_range": [0.52, 1.32], "r²SCAN's_standard_error": 0.12, "methods'_agreement_beyond_0.05_eV": {"on_each_member's_sign": {"agree": 6, "disagree": 0}, "on_each_pair's_order": {"agree": 11, "disagree": 2, "too_close_to_tell": 2}}}, "barrier_eV": {"count": 6, "r²SCAN's_range": [0.61, 1.9], "r²SCAN's_standard_error": 0.18, "methods'_agreement_beyond_0.05_eV": {"on_each_member's_sign": {"agree": 6, "disagree": 0}, "on_each_pair's_order": {"agree": 11, "disagree": 3, "too_close_to_tell": 1}}}, "top_over_the_element_eV": {"count": 6, "r²SCAN's_range": [1.35, 2.83], "r²SCAN's_standard_error": 0.22, "methods'_agreement_beyond_0.05_eV": {"on_each_member's_sign": {"agree": 6, "disagree": 0}, "on_each_pair's_order": {"agree": 14, "disagree": 1}}}}, "voids": [{"cell": 1, "solution_energy_eV": {"r²SCAN": 0.92, "PBEsol": 0.63, "RPBE": 1.05}, "barrier_eV": {"r²SCAN": 1.9, "PBEsol": 1.65, "RPBE": 1.7}, "top_over_the_element_eV": {"r²SCAN": 2.83, "PBEsol": 2.28, "RPBE": 2.76}, "end_over_start_eV": {"r²SCAN": 1.46, "PBEsol": 1.17, "RPBE": 1.28}, "log10_of_the_hop's_rate_per_s": {"100 °C": {"r²SCAN": -12.8, "PBEsol": -9.4, "RPBE": -10.1, "spread": 3.4}, "400 °C": {"r²SCAN": -1.1, "PBEsol": 0.8, "RPBE": 0.4, "spread": 1.9}}, "host_settled_by_eV": {"r²SCAN": 0.04}, "in_r²SCAN": {"start's_distance_from_the_void_Å": 2.8, "at_the_start": {"neighbours": {"N": {"count": 3, "shortest_Å": 1.9, "mean_Å": 1.99}, "Ta": {"count": 7, "shortest_Å": 2.65, "mean_Å": 2.88}}, "charge_e": 0.45, "volume_Å³": 11.3, "moment_μB": 0.0, "atoms_near": "N 0.61 -1.79 -0.25; N -1.40 1.31 -0.17; N 0.27 0.42 2.09; Ta -2.26 -0.12 -1.39; Ta -0.56 2.24 1.42; Ta 0.70 -1.54 2.12; Ta 0.39 -1.31 -2.38; N -2.58 -1.00 0.51; N 1.34 2.47 0.36; Ta 2.23 1.03 1.69; N -0.94 0.26 -2.96; Ta 2.65 -1.73 -0.34; Ta 2.52 1.60 -1.11; N -1.47 -2.20 -1.79; N 1.67 0.46 -2.68; N 2.70 -1.03 1.61"}, "host_atoms_displaced_over_1_Å_at_the_start": {}, "rise_in_the_cell's_pressure_on_insertion_GPa": 0.69, "estimated_change_at_a_relaxed_volume_eV": {"solution_energy": -0.02, "barrier": 0.0}, "at_the_top": {"neighbours": {"N": {"count": 4, "shortest_Å": 1.87, "mean_Å": 2.08}, "Ta": {"count": 5, "shortest_Å": 2.4, "mean_Å": 2.57}}, "charge_e": 0.43, "volume_Å³": 9.6, "moment_μB": 0.0}, "moving_most_across_the_top": "the guest", "at_the_end": {"neighbours": {"N": {"count": 3, "shortest_Å": 1.84, "mean_Å": 1.94}, "Ta": {"count": 8, "shortest_Å": 2.46, "mean_Å": 2.78}}, "charge_e": 0.26, "volume_Å³": 9.9, "moment_μB": 0.0}, "jump_Å": 3.45, "neighbours_left_behind": 7, "other_atoms_that_moved_over_1_Å": [], "band": [[0.0, 0.0], [0.3, 0.14], [1.1, 0.63], [1.8, 1.32], [2.3, 1.84], [2.8, 1.95], [3.1, 1.63], [3.5, 1.42]], "other_bands'_tops_eV": ["1.95", "2.28 (unfinished)", "2.38 (unfinished)", "3.26 (unfinished)"], "moved_with_spin": false, "rise_in_the_cell's_pressure_from_start_to_top_GPa": 0.12}}, {"cell": 1, "solution_energy_eV": {"r²SCAN": 1.2, "PBEsol": 1.02, "RPBE": 1.41}, "barrier_eV": {"r²SCAN": 1.13, "PBEsol": 0.98, "RPBE": 0.99}, "top_over_the_element_eV": {"r²SCAN": 2.33, "PBEsol": 2.01, "RPBE": 2.41}, "end_over_start_eV": {"r²SCAN": -0.53, "PBEsol": -0.56, "RPBE": -0.6}, "log10_of_the_hop's_rate_per_s": {"100 °C": {"r²SCAN": -2.4, "PBEsol": -0.4, "RPBE": -0.5, "spread": 2.0}, "400 °C": {"r²SCAN": 4.7, "PBEsol": 5.8, "RPBE": 5.7, "spread": 1.1}}, "host_settled_by_eV": {"r²SCAN": 0.03}, "in_r²SCAN": {"start's_distance_from_the_void_Å": 0.6, "at_the_start": {"neighbours": {"N": {"count": 4, "shortest_Å": 1.95, "mean_Å": 2.12}, "Ta": {"count": 7, "shortest_Å": 2.67, "mean_Å": 3.01}}, "charge_e": 0.64, "volume_Å³": 11.4, "moment_μB": 0.0}, "host_atoms_displaced_over_1_Å_at_the_start": {}, "rise_in_the_cell's_pressure_on_insertion_GPa": 0.6, "estimated_change_at_a_relaxed_volume_eV": {"solution_energy": -0.01, "barrier": 0.0}, "at_the_top": {"neighbours": {"N": {"count": 3, "shortest_Å": 1.94, "mean_Å": 2.07}, "Ta": {"count": 5, "shortest_Å": 2.48, "mean_Å": 2.7}}, "charge_e": 0.38, "volume_Å³": 12.0, "moment_μB": 0.0}, "moving_most_across_the_top": "the guest", "at_the_end": {"neighbours": {"N": {"count": 2, "shortest_Å": 1.89, "mean_Å": 1.95}, "Ta": {"count": 8, "shortest_Å": 2.56, "mean_Å": 2.92}}, "charge_e": 0.22, "volume_Å³": 11.9, "moment_μB": 0.0}, "jump_Å": 6.04, "neighbours_left_behind": 11, "other_atoms_that_moved_over_1_Å": [], "band": [[0.0, 0.0], [0.6, 0.18], [1.2, 0.35], [1.8, 0.5], [2.4, 0.79], [2.9, 1.16], [3.5, 0.9], [4.1, 0.41], [5.0, 0.09], [5.5, -0.13], [6.0, -0.5]], "other_bands'_tops_eV": ["1.16", "1.83 (unfinished)", "1.83 (unfinished)"], "proposed_paths_that_gave_no_band": 1, "moved_with_spin": false, "rise_in_the_cell's_pressure_from_start_to_top_GPa": 0.1}}, {"cell": 2, "doubts": ["Some of these results are doubtful; see the notes after them."], "solution_energy_eV": {"r²SCAN": 0.52, "PBEsol": 0.4, "RPBE": 0.67}, "barrier_eV": {"r²SCAN": 0.83, "PBEsol": 0.36, "RPBE": 0.77}, "top_over_the_element_eV": {"r²SCAN": 1.35, "PBEsol": 0.76, "RPBE": 1.44}, "end_over_start_eV": {"r²SCAN": 0.83, "PBEsol": 0.34, "RPBE": 0.8}, "log10_of_the_hop's_rate_per_s": {"100 °C": {"r²SCAN": 1.7, "PBEsol": 8.0, "RPBE": 2.5, "spread": 6.3}, "400 °C": {"r²SCAN": 6.9, "PBEsol": 10.4, "RPBE": 7.4, "spread": 3.5}}, "host_settled_by_eV": {"r²SCAN": 0.7}, "in_r²SCAN": {"start's_distance_from_the_void_Å": 1.0, "at_the_start": {"neighbours": {"N": {"count": 1, "shortest_Å": 1.93, "mean_Å": 1.93}, "Ta": {"count": 7, "shortest_Å": 2.52, "mean_Å": 2.9}}, "charge_e": -0.11, "volume_Å³": 14.8, "moment_μB": 0.0, "atoms_near": "N 0.22 1.81 0.64; Ta 1.62 -0.80 -1.76; Ta 1.49 -1.90 1.35; Ta -0.11 1.08 2.55; N -0.93 -0.78 -2.49; N -0.62 -2.45 1.16; Ta -0.87 -2.50 -0.93; Ta 1.40 2.21 -1.23; N 1.27 -0.32 2.71; N -2.72 1.23 -0.83; N -2.69 -1.61 -0.17; N 2.83 -1.35 -0.21; Ta -1.58 2.76 0.01; N -2.01 0.44 2.49; N 1.21 0.99 -2.84; Ta -2.28 -1.49 1.90; N -0.51 3.14 -1.67"}, "host_atoms_displaced_over_1_Å_at_the_start": {"Ta": 1}, "rise_in_the_cell's_pressure_on_insertion_GPa": 0.58, "estimated_change_at_a_relaxed_volume_eV": {"solution_energy": 0.0, "barrier": -0.01}, "at_the_top": {"neighbours": {"N": {"count": 4, "shortest_Å": 2.02, "mean_Å": 2.19}, "Ta": {"count": 7, "shortest_Å": 2.53, "mean_Å": 2.83}}, "charge_e": 0.06, "volume_Å³": 12.1, "moment_μB": 0.0}, "moving_most_across_the_top": "the guest", "at_the_end": {"neighbours": {"N": {"count": 4, "shortest_Å": 2.04, "mean_Å": 2.17}, "Ta": {"count": 8, "shortest_Å": 2.57, "mean_Å": 2.92}}, "charge_e": 0.12, "volume_Å³": 11.9, "moment_μB": 0.0}, "jump_Å": 2.11, "neighbours_left_behind": 3, "other_atoms_that_moved_over_1_Å": [], "band": [[0.0, 0.0], [0.1, 0.08], [0.0, 0.15], [0.0, 0.11], [0.5, 0.2], [1.1, 0.41], [1.4, 0.63], [1.7, 0.77], [2.0, 0.87], [2.1, 0.82], [2.1, 0.81]], "band's_warnings": ["neb_end_point"], "other_bands'_tops_eV": ["1.60", "1.68", "2.58 (unfinished)"], "proposed_paths_that_gave_no_band": 3, "moved_with_spin": false, "rise_in_the_cell's_pressure_from_start_to_top_GPa": -0.87}, "notes_on_the_results": {"doubts": ["The end lies under 0.05 eV below the top, on the band or in the single points, so the guest may fall straight back.", "The host settled by 0.7 eV around this guest, so its cell is no longer quite the one that other guests met."]}}, {"cell": 2, "solution_energy_eV": {"r²SCAN": 1.32, "PBEsol": 0.98, "RPBE": 1.26}, "barrier_eV": {"r²SCAN": 0.99, "PBEsol": 1.14, "RPBE": 1.05}, "top_over_the_element_eV": {"r²SCAN": 2.31, "PBEsol": 2.12, "RPBE": 2.3}, "end_over_start_eV": {"r²SCAN": 0.62, "PBEsol": 0.57}, "log10_of_the_hop's_rate_per_s": {"100 °C": {"r²SCAN": -0.5, "PBEsol": -2.5, "RPBE": -1.2, "spread": 2.0}, "400 °C": {"r²SCAN": 5.7, "PBEsol": 4.6, "RPBE": 5.3, "spread": 1.1}}, "host_settled_in_another_run_by_eV": {"r²SCAN": 0.66}, "in_r²SCAN": {"start's_distance_from_the_void_Å": 0.3, "at_the_start": {"neighbours": {"N": {"count": 2, "shortest_Å": 2.04, "mean_Å": 2.05}, "Ta": {"count": 7, "shortest_Å": 2.56, "mean_Å": 2.71}}, "charge_e": -0.2, "volume_Å³": 12.8, "moment_μB": 0.0, "atoms_near": "N -1.98 -0.34 -0.39; N 0.61 -1.83 -0.72; Ta -1.75 -0.53 1.80; Ta 1.42 -0.40 -2.16; N 0.48 -1.39 2.17; Ta 1.38 0.62 2.17; Ta -2.11 1.68 -0.12; Ta 0.58 2.63 -0.53; Ta -1.52 -2.31 -0.70; Ta 2.10 -1.87 0.62; N -0.55 -0.43 -2.89; N 2.00 2.10 0.82; N 2.93 -0.37 -0.67; N 1.75 1.70 -1.87; N -0.49 0.72 3.04; N -1.05 2.47 -2.02; N -0.94 3.08 1.00; N -1.92 -2.63 1.35"}, "host_atoms_displaced_over_1_Å_at_the_start": {"Ta": 1}, "rise_in_the_cell's_pressure_on_insertion_GPa": 1.45, "estimated_change_at_a_relaxed_volume_eV": {"solution_energy": -0.03, "barrier": 0.01}, "at_the_top": {"neighbours": {"N": {"count": 2, "shortest_Å": 2.0, "mean_Å": 2.2}, "Ta": {"count": 5, "shortest_Å": 2.43, "mean_Å": 2.65}}, "charge_e": -0.1, "volume_Å³": 13.1, "moment_μB": 0.0}, "moving_most_across_the_top": "the guest", "at_the_end": {"neighbours": {"N": {"count": 3, "shortest_Å": 1.88, "mean_Å": 2.01}, "Ta": {"count": 7, "shortest_Å": 2.49, "mean_Å": 2.74}}, "charge_e": 0.14, "volume_Å³": 11.9, "moment_μB": 0.0}, "jump_Å": 2.41, "neighbours_left_behind": 5, "other_atoms_that_moved_over_1_Å": [], "band": [[0.0, 0.0], [0.0, 0.1], [0.0, 0.12], [0.2, 0.45], [0.6, 0.78], [1.1, 1.03], [1.8, 0.72], [2.2, 0.58], [2.4, 0.59]], "band's_warnings": ["neb_end_point"], "other_bands'_tops_eV": ["1.03", "2.30 (unfinished)", "2.45 (unfinished)", "2.71 (unfinished)", "2.23 (unfinished)"], "moved_with_spin": false, "rise_in_the_cell's_pressure_from_start_to_top_GPa": -0.25}}, {"cell": 3, "solution_energy_eV": {"PBEsol": 0.93, "RPBE": 1.34}, "barrier_eV": {"PBEsol": 0.82, "RPBE": 0.67}, "top_over_the_element_eV": {"PBEsol": 1.75, "RPBE": 2.01}, "end_over_start_eV": {"PBEsol": 0.66, "RPBE": 0.44}, "log10_of_the_hop's_rate_per_s": {"100 °C": {"r²SCAN": -0.1, "PBEsol": 1.8, "RPBE": 3.8, "spread": 3.9}, "400 °C": {"r²SCAN": 5.9, "PBEsol": 7.0, "RPBE": 8.1, "spread": 2.2}}, "in_r²SCAN": {"start's_distance_from_the_void_Å": 0.4, "at_the_start": {"neighbours": {"N": {"count": 2, "shortest_Å": 2.09, "mean_Å": 2.11}, "Ta": {"count": 7, "shortest_Å": 2.74, "mean_Å": 3.05}}, "charge_e": 0.17, "volume_Å³": 14.2, "moment_μB": 0.0, "atoms_near": "N 0.96 1.50 -1.10; N -1.91 0.59 -0.76; N -0.42 -1.19 -2.28; N -0.25 0.58 2.62; Ta 1.42 -2.12 0.99; Ta -1.09 -1.40 2.12; Ta -0.75 1.37 -2.30; N -0.57 -2.75 0.65; Ta 2.69 1.06 -0.01; N 2.95 -0.84 0.47; Ta -2.91 1.56 0.56; Ta -0.08 -3.03 -1.45; N -2.76 -0.08 1.95; Ta -2.53 -1.02 -2.11; N 1.99 2.67 1.05"}, "host_atoms_displaced_over_1_Å_at_the_start": {}, "rise_in_the_cell's_pressure_on_insertion_GPa": 0.75, "estimated_change_at_a_relaxed_volume_eV": {"solution_energy": -0.01, "barrier": -0.06}, "at_the_top": {"neighbours": {"N": {"count": 2, "shortest_Å": 1.91, "mean_Å": 2.06}, "Ta": {"count": 7, "shortest_Å": 2.62, "mean_Å": 2.93}}, "charge_e": 0.17, "volume_Å³": 14.0, "moment_μB": 0.0, "atoms_near": "N -1.51 -1.15 0.21; N 0.41 2.04 0.73; Ta -1.40 2.18 -0.39; Ta 0.59 -0.33 -2.57; N 2.23 0.29 -1.45; Ta 1.48 2.11 -1.11; Ta -0.46 -2.68 0.70; Ta 2.44 -1.73 -0.78; N -2.64 1.40 0.99; N 1.63 -2.53 1.03; Ta -3.21 -0.26 -0.17; N 2.06 -0.26 2.52; Ta 2.14 1.64 1.87; N -2.63 1.06 -1.72; N -0.90 -1.92 -2.82; N -1.17 -2.02 2.70"}, "moving_most_across_the_top": "the guest", "at_the_end": {"neighbours": {"N": {"count": 1, "shortest_Å": 1.91, "mean_Å": 1.91}, "Ta": {"count": 7, "shortest_Å": 2.47, "mean_Å": 2.89}}, "charge_e": -0.25, "volume_Å³": 16.1, "moment_μB": 0.0}, "jump_Å": 2.68, "neighbours_left_behind": 6, "other_atoms_that_moved_over_1_Å": ["N 1.6"], "band": [[0.0, 0.0], [0.8, 0.15], [1.0, 0.74], [1.5, 0.98], [2.1, 0.98], [2.3, 0.82], [2.7, 0.72]], "other_bands'_tops_eV": ["1.58 (unfinished)", "2.32 (unfinished)"], "moved_with_spin": false, "rise_in_the_cell's_pressure_from_start_to_top_GPa": 1.18}}, {"cell": 3, "solution_energy_eV": {"r²SCAN": 0.91, "PBEsol": 0.65, "RPBE": 1.13}, "barrier_eV": {"r²SCAN": 0.61, "PBEsol": 0.64, "RPBE": 0.54}, "top_over_the_element_eV": {"r²SCAN": 1.53, "PBEsol": 1.29, "RPBE": 1.66}, "end_over_start_eV": {"r²SCAN": 0.39, "PBEsol": 0.32, "RPBE": 0.31}, "log10_of_the_hop's_rate_per_s": {"100 °C": {"r²SCAN": 4.6, "PBEsol": 4.3, "RPBE": 5.6, "spread": 1.3}, "400 °C": {"r²SCAN": 8.6, "PBEsol": 8.4, "RPBE": 9.1, "spread": 0.7}}, "in_r²SCAN": {"start's_distance_from_the_void_Å": 1.7, "at_the_start": {"neighbours": {"N": {"count": 4, "shortest_Å": 1.94, "mean_Å": 2.08}, "Ta": {"count": 6, "shortest_Å": 2.68, "mean_Å": 2.91}}, "charge_e": 0.58, "volume_Å³": 11.6, "moment_μB": 0.0, "atoms_near": "N -0.25 -0.24 1.91; N -0.15 -1.51 -1.22; N -1.20 0.91 -1.57; N 2.19 -0.35 0.48; Ta -1.72 2.04 0.25; Ta 1.58 0.49 2.11; Ta -2.21 -0.98 -1.40; Ta 0.30 -0.31 -2.83; N 0.01 3.02 -0.39; Ta 2.00 -2.26 -0.64; N 0.72 -2.95 0.81; N -3.20 0.42 0.05; Ta 0.08 -2.21 2.51; N 2.53 -0.73 -2.25; N 1.19 1.69 -2.80; N 1.40 2.53 1.98; N -1.56 2.16 2.29; N -2.46 -2.57 -0.04"}, "host_atoms_displaced_over_1_Å_at_the_start": {}, "rise_in_the_cell's_pressure_on_insertion_GPa": 0.64, "estimated_change_at_a_relaxed_volume_eV": {"solution_energy": -0.01, "barrier": -0.01}, "at_the_top": {"neighbours": {"N": {"count": 4, "shortest_Å": 1.83, "mean_Å": 2.12}, "Ta": {"count": 6, "shortest_Å": 2.45, "mean_Å": 3.0}}, "charge_e": 0.59, "volume_Å³": 11.3, "moment_μB": 0.0}, "moving_most_across_the_top": "the guest", "at_the_end": {"neighbours": {"N": {"count": 3, "shortest_Å": 1.88, "mean_Å": 2.0}, "Ta": {"count": 8, "shortest_Å": 2.6, "mean_Å": 3.02}}, "charge_e": 0.56, "volume_Å³": 10.9, "moment_μB": 0.0}, "jump_Å": 2.23, "neighbours_left_behind": 6, "other_atoms_that_moved_over_1_Å": [], "band": [[0.0, 0.0], [0.3, 0.04], [0.7, 0.21], [1.1, 0.46], [1.5, 0.61], [1.9, 0.49], [2.2, 0.41]], "other_bands'_tops_eV": ["0.61", "0.61", "1.94 (unfinished)"], "moved_with_spin": false, "rise_in_the_cell's_pressure_from_start_to_top_GPa": 0.47}}], "run_times": ["a search for paths on the learned potential PET-MAD-S 1.6 (118 atoms): 2,663 s on 16 vCPUs (AMD EPYC).", "r²SCAN relaxations and elastic bands in our DFT code, for a guest in a void, 15 runs (118 atoms): 23 to 119 s each on one H200.", "searches for saddles and their ends with the learned potential PET-MAD, and not DFT, 7 runs (118 atoms): 1,028 to 6,311 s each on 16 vCPUs (AMD EPYC, Intel Xeon).", "searches for lower electronic states, and single points in r²SCAN, PBEsol and RPBE, in our DFT code, 10 runs (117 to 118 atoms): 42 to 129 s each on one H200.", "a search for paths on the learned potential PET-MAD-S 1.6, 2 runs (118 atoms): 1,693 to 2,861 s each on 4 vCPUs (AMD EPYC).", "r²SCAN relaxations and elastic bands in our DFT code, for a guest in a void (118 atoms): 65 s on one H100.", "searches for lower electronic states, and single points in r²SCAN, PBEsol and RPBE, in our DFT code, 3 runs (117 to 118 atoms): 46 to 118 s each on one H100.", "r²SCAN relaxation of an element's crystal in our DFT code (1 atoms): 9 s on 8 vCPUs (AMD EPYC).", "PBEsol relaxation of an element's crystal in our DFT code (1 atoms): 7 s on 8 vCPUs (AMD EPYC).", "RPBE relaxation of an element's crystal in our DFT code (1 atoms): 8 s on 8 vCPUs (AMD EPYC)."]}